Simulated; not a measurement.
{"formula": "KNa2P3O9", "space_group": "P-1", "property": "surface energy and band edges", "of": {"face": "(0 1 0)", "termination": "half a plane of O, with K at 0.76 Å, half a plane of O at 0.98 Å and P at 1.27 Å beneath it as cut"}, "method": {"name": "r²SCAN on a slab, with HSE06 for the band edges that are marked so", "program": "dft", "known_error": "In our tests on ten faces, ionisation energies were on average 0.4 eV off in HSE06 and 0.8 in r²SCAN, and up to 1.1 and 1.7 too low (MgO), and seven faces' affinities 0.3 and 0.4 eV off on average, and up to 0.9 and 1.2; the surface energy is untested."}, "notes": ["The band edges are the crystal's own, and leave out the face's states in the gap.", "The cut isn't flat, but goes round some atoms.", "The cut breaks 16.7 K–O (2.78 to 3.37 Å) and 10.0 Na–O (2.38 to 2.99 Å) bonds per nm², for the two new faces together.", "The slab is bare and stoichiometric. A learned potential (PET-OMat) chose its cut and starting positions, from which r²SCAN relaxed it, with its middle held. A reconstruction may have been missed.", "The remaining notes are on the crystal's structure and ground state.", "The gap in r²SCAN is typically 20 to 30% too narrow, by our tests."], "caution": "Some of these results are doubtful; see the notes after them.", "values": {"surface_energy_J_per_m2": 0.28, "ionisation_energy_eV": 7.49, "electron_affinity_eV": 1.46, "ionisation_energy_hse06_eV": 8.36, "electron_affinity_hse06_eV": 1.2, "gap_at_face_eV": 5.56, "filled_surface_states_above_valence_top_eV": 0.47, "tensile_surface_stress_averaged_over_directions_N_per_m": 0.6, "outer_atoms_move_out_from_slab_middle_A": {"O": -0.03}}, "structure": {"cell": {"a": 6.728, "b": 6.878, "c": 9.449, "alpha": 86.91, "beta": 70.04, "gamma": 75.55}, "sites": [["K", "2i", 0.1588, 0.4648, 0.1628], ["Na", "2i", 0.2274, 0.9273, 0.8294], ["Na", "2i", 0.2851, 0.2166, 0.4869], ["P", "2i", 0.237, 0.7448, 0.4763], ["P", "2i", 0.2931, 0.9547, 0.1942], ["P", "2i", 0.3746, 0.3877, 0.7811], ["O", "2i", 0.0623, 0.6496, 0.5671], ["O", "2i", 0.1492, 0.8723, 0.3503], ["O", "2i", 0.1576, 0.0042, 0.0963], ["O", "2i", 0.248, 0.2659, 0.7386], ["O", "2i", 0.2583, 0.5785, 0.8697], ["O", "2i", 0.3326, 0.867, 0.548], ["O", "2i", 0.3943, 0.1067, 0.2294], ["O", "2i", 0.4317, 0.5682, 0.3662], ["O", "2i", 0.479, 0.7483, 0.1264]], "relaxed_in": "r²SCAN", "starting_structure": "a measured one from the Crystallography Open Database", "slab": {"atoms": 90, "thickness_A": 20.0, "surface_cell": {"a": 6.73, "b": 9.45, "gamma": 110.0}}}, "ground_state": {"method": "r²SCAN", "program": "dft", "energy_above_hull_meV_per_atom": 1, "magnetic_order": "none"}, "notes_on_the_results": {"notes": ["The gap is wider than any in our tests, so the band edges may be off by more than in those."]}, "run_times": {"this_property": ["The learned potential PET-OMat, first guess at the structure, which DFT may not use (30 atoms): 11 s on 4 vCPUs (AMD EPYC).", "The learned potential PET-OMat, screening and relaxations of candidate slabs, 3 runs (at most 128 atoms): from 3.0 min (1 face) to 12 min (15 faces) on 16 vCPUs, summing to 19 min.", "r²SCAN relaxation in a fixed cell, 6 runs (cell with vacuum): from 19 s (60 atoms, 6 k-points, 7 steps) to 43 s (60 atoms, 9 k-points, 6 steps) on 16 vCPUs, summing to 2.9 min.", "r²SCAN single point, 12 runs: from 7 s (60 atoms, 4 k-points, cell with vacuum) to 47 s (90 atoms, 9 k-points, cell with vacuum) on 16 vCPUs, summing to 3.9 min.", "r²SCAN single point with band energies, 3 runs (90 atoms, 9 k-points, cell with vacuum): from 48 s to 1.9 min (both of those: bands at 17 k-points) on 16 vCPUs, summing to 4.0 min.", "r²SCAN single point with band energies, 2 runs (30 atoms, 18 k-points, bands at 1 k-point): 18 s each on 4 vCPUs (Intel Xeon).", "HSE06 single point with band energies (30 atoms, 18 k-points, bands at 3 k-points): 16 s on 16 vCPUs (AMD EPYC).", "HSE06 single point, 3 runs (60 atoms, 4 k-points, cell with vacuum): 31 to 50 s each on 16 vCPUs, summing to 1.9 min.", "Together these used 8.5 vCPU-hours.", "These runs were for 3 cuts of its faces together."]}}